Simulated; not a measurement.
{"formula": "SrLaInO4", "space_group": "Pca2_1", "property": "point defect", "of": {"defect": "O vacancy", "site": ["O", "4a", 0.0281, 0.46, 0.7804]}, "method": {"name": "DD-RSH-CAM supercell at one k-point, with the atoms held where r²SCAN left them after a search in PBEsol, and corrected for its size", "program": "VASP 6.6.1, with our DFT code for the band gap and the permittivities, and pydefect 0.10.1 for the correction", "known_error": "Seven anion vacancies' levels were 0.2 eV from measured ones on average."}, "notes": ["In our tests on nine oxides of Zn, Cd or main-group metals, DD-RSH-CAM's gap was always wider than the measured one, by 0.7 eV on average. So this gap may be too wide, and levels may lie nearer one edge or both than is given.", "The remaining notes are on the crystal's structure and ground state.", "The gap in r²SCAN is typically 20 to 30% too narrow, by our tests."], "caution": "Some of these results are doubtful; see the notes after them.", "values": {"host_band_gap_eV": 5.51, "stable_charges": [2, 1, 0], "further_charges_may_be_stable": true, "transition_levels": [{"charges": "+2/+1", "above_valence_band_eV": 3.38, "below_conduction_band_eV": 2.13}, {"charges": "+1/0", "above_valence_band_eV": 3.67, "below_conduction_band_eV": 1.85}]}, "structure": {"cell": {"a": 12.557, "b": 5.945, "c": 5.86}, "sites": [["Sr", "4a", 0.1477, 0.2067, 0], ["La", "4a", 0.146, 0.6932, 0.4808], ["In", "4a", 0.0005, 0.2461, 0.4895], ["O", "4a", 0.0281, 0.46, 0.7804], ["O", "4a", 0.0324, 0.9511, 0.69], ["O", "4a", 0.1696, 0.3008, 0.4138], ["O", "4a", 0.1744, 0.7756, 0.0823]], "relaxed_in": "r²SCAN", "starting_structure": "a calculated one from the Materials Project"}, "ground_state": {"method": "r²SCAN", "program": "our DFT code", "energy_above_hull_meV_per_atom": 35, "magnetic_order": "none"}, "notes_on_the_results": {"notes": ["Charges from +2 to 0 were calculated, in a supercell of 112 atoms whose images lie 11.9 Å apart. There, at one mean-value k-point, away from Γ, VASP relaxed eight defect structures with PBEsol, and then, with r²SCAN, the best at each charge that the defect held. A relaxation stops, often at its first step in the second functional, once it is predicted to gain under 4 meV more in the first or 8 meV in the second, and that gain is counted. One that runs out of steps may have up to 50 meV left. The size correction (after Kumagai and Oba) uses a static permittivity of 17.6 to 17.9 by axis. Of three sites it is on the one that is lowest at a charge of +2, by 0.33 and 0.37 eV in PBEsol. Its other charges were started only there, and on another site its levels may differ. Of the four sites that O has, only three were calculated.", "VASP then ran DD-RSH-CAM on three of the defect's structures and on the perfect cell, with the atoms held. Those are the states that were stable in r²SCAN or might become so, and the hybrid hasn't tested any other charge. The valence-band top is the perfect cell's highest level, moved by r²SCAN's step from its k-point to the true top, and the gap of 5.5 eV is DD-RSH-CAM's by our DFT code. DD-RSH-CAM's share of exact exchange falls from 100% at short range to 25% at long range, which is the inverse of the crystal's electronic permittivity, and is half way between at 0.3 Å.", "As the Fermi level rises through the gap, the defect's charge goes from +2 to +1, then 0. (+2/+1) lies 3.38 eV above the valence-band top and 2.13 eV below the conduction-band bottom. (+1/0) lies 3.67 eV above the valence-band top and 1.85 eV below the conduction-band bottom. No negative state was found to be stable in the gap.", "Counting from the valence-band top, the study from r²SCAN's energies, in HSE06's gap of 4.3 eV, has (+2/+1) at 2.46 eV; (+1/0) at 2.70 eV. That puts (+2/+1) 1.85 eV and (+1/0) 1.61 eV below HSE06's conduction-band bottom.", "At a charge of +2, its 2 nearest In (at first 2.16 Å away) move about 0.1 Å outwards, and its nearest Sr (at first 2.49 Å away) moves about 0.05 Å outwards. At a charge of +1, with one unpaired electron and 60% of the atoms' spin on two In and four O, its 2 nearest In (at first 2.16 Å away) move about 0.05 Å inwards, and its nearest Sr (at first 2.49 Å away) moves about 0.05 Å outwards. At a charge of 0, its 2 nearest In (at first 2.16 Å away) move about 0.25 Å inwards, and its nearest Sr (at first 2.49 Å away) moves about 0.05 Å outwards.", "No run was made at a negative charge, since the search stops where PBEsol shows no level of the defect's own for more electrons, so such a state isn't ruled out."]}, "run_times": {"this_property": ["Our DFT code, r²SCAN DFPT permittivity and Born charges with their ground state (28 atoms, 24 k-points, further k-points of its own for the field's response): 62 s on 16 vCPUs (AMD EPYC).", "Our DFT code, RPA@r²SCAN dielectric matrix at one q-point with its ground state (28 atoms, 2 k-points, 1,825 empty bands, 150 eV screening cutoff): 89 s on 16 vCPUs (AMD EPYC).", "Our DFT code, DD-RSH-CAM single point (28 atoms, 18 k-points): 3.0 min on 16 vCPUs (Intel Xeon 6975P-C).", "Our DFT code, DD-RSH-CAM's screened stand-in single point with band energies (28 atoms, 18 k-points, bands at 1 k-point): 4.8 min on 16 vCPUs (Intel Xeon).", "Our DFT code, r²SCAN single point (28 atoms, 24 k-points): 27 s on 4 vCPUs (Intel Xeon 6975P-C).", "Our DFT code, HSE06 single point with band energies (28 atoms, 18 k-points, bands at 1 k-point): 2.5 min on 16 vCPUs (AMD EPYC).", "Our DFT code, r²SCAN single point with band energies (28 atoms, 75 k-points, bands at 4 k-points): 16 s on 4 vCPUs (AMD EPYC 9R05).", "Our DFT code, r²SCAN DFPT Γ-point phonons, permittivity and Born charges with their ground state (28 atoms, 24 k-points, further k-points of its own for the field's response): 7.1 min on 4 vCPUs (Intel Xeon 6975P-C).", "pydefect, finite-size charge corrections, 10 runs: 2 to 4 s each on 4 vCPUs (AMD EPYC), summing to 26 s.", "Its runs, timed or not, include those on the perfect crystal, and the semilocal search for the defect's structures."]}}